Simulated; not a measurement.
{"formula": "CaMgSi2P4", "space_group": "I-4", "property": "dielectric response", "method": {"name": "r²SCAN perturbation theory, at 0 K", "program": "dft", "known_error": "In our tests against measurements, in r²SCAN, electronic permittivities of main-group and closed-shell compounds were typically 4% too high (65 crystals), and static ones under 20 were 4% off (85, mostly measured at room temperature)."}, "notes": ["The indices and the reflectance, at normal incidence, hold well below the gap and above the vibrations, and the polarisability is by Clausius and Mossotti's relation. A single permittivity is a mean over directions, and the single index and the reflectance follow from the mean electronic permittivity. The principal indices are listed lowest first, and the birefringence is their spread.", "Tensors have x along a and y in the plane of a and b, and a Born tensor is that of the atom at its site's listed position, with a row for each direction of the field. An element's sites are numbered in the structure's order.", "The listed frequencies are harmonic, at Γ and transverse, with each degenerate set given once. Stability away from Γ wasn't calculated.", "The static permittivity is for a cell that keeps its shape, so it leaves out any part from a piezoelectric strain.", "The remaining notes are on the crystal's structure and ground state.", "The gap in r²SCAN is typically 20 to 30% too narrow, by our tests."], "caution": "Some of these results are doubtful; see the notes after them.", "structure": {"cell": {"a": 6.256, "c": 8.685}, "sites": [["Ca", "2a", 0, 0, 0], ["Mg", "2c", 0, 0.5, 0.25], ["Si", "2b", 0, 0, 0.5], ["Si", "2d", 0, 0.5, 0.75], ["P", "8g", 0.187, 0.2361, 0.6356]], "relaxed_in": "r²SCAN", "starting_structure": "a calculated one from the Open Quantum Materials Database"}, "values": {"static_permittivity": 14.2, "electronic_permittivity": 8.5, "ionic_permittivity": 5.7, "refractive_index": 2.92, "principal_refractive_indices": [2.861, 2.943, 2.943], "birefringence": 0.082, "reflectance_below_the_gap": 0.239, "electronic_polarisability_Å3_per_formula_unit": 29.0, "static_permittivity_tensor": [[12.9, 0, 0], [0, 12.9, 0], [0, 0, 16.8]], "electronic_permittivity_tensor": [[8.66, 0, 0], [0, 8.66, 0], [0, 0, 8.19]], "born_charges_e": [{"site": "Ca", "mean": 2.28, "tensor": [[2.18, 0.09, 0], [-0.09, 2.18, 0], [0, 0, 2.49]]}, {"site": "Mg", "mean": 2.42, "tensor": [[2.71, 0.01, 0], [-0.01, 2.71, 0], [0, 0, 1.85]]}, {"site": "Si1", "mean": 2.3, "tensor": [[2.3, -0.6, 0], [0.6, 2.3, 0], [0, 0, 2.31]]}, {"site": "Si2", "mean": 2.53, "tensor": [[3.02, 0.59, 0], [-0.59, 3.02, 0], [0, 0, 1.54]]}, {"site": "P", "mean": -2.38, "tensor": [[-2.45, 0.16, 0.1], [0.2, -2.65, -0.07], [0.05, -0.14, -2.05]]}], "infrared_active_frequencies_cm-1": [101, 122, 147, 191, 246, 247, 276, 313, 404, 465, 484, 509], "permittivity_that_each_adds": [1.55, 0.1, 0.43, 0.15, 0.69, 1.12, 0.48, 0.01, 0.04, 0.51, 0.14, 0.49], "other_optical_frequencies_cm-1": [200, 316, 396], "highest_polar_longitudinal_frequency_cm-1": 541}, "ground_state": {"method": "r²SCAN", "program": "dft", "energy_above_hull_meV_per_atom": 65, "magnetic_order": "none"}, "notes_on_the_results": {"notes": ["The k-mesh may be coarse for the vibrations. It wasn't refined further, since a small error in their forces would change the static permittivity by under 4%.", "Of the 5.70 that the ions add to the mean permittivity, 1.55 comes from the vibration at 101 cm⁻¹ (kinetic energy 75% Ca, 13% P and 12% Si), 1.12 from that at 247 cm⁻¹ (33% P, 33% Ca and 32% Mg) and 0.69 from that at 246 cm⁻¹ (72% P and 23% Si). The polar vibrations' mean frequency, weighted by what each adds and taken over inverse squares, is 159 cm⁻¹.", "The lowest optical vibration's kinetic energy is 75% Ca, 13% P and 12% Si, and the highest one's 54% Si and 45% P.", "The stiffness against its softest strain is too small, or too uncertain, to tell whether the structure is mechanically stable."]}, "run_times": {"this_property": ["r²SCAN DFPT Γ-point phonons, permittivity and Born charges with their ground state (8 atoms, 108 k-points, further k-points of its own for the field's response): 32 s on 16 vCPUs (Intel Xeon)."]}}